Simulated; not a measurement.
{"formula": "Si", "space_group": "Fd-3m", "property": "sound speeds, the Debye temperature, and rough estimates of the thermal conductivity", "method": {"name": "Christoffel's equation for sound, starting from the crystal as relaxed in AM05", "program": "VASP 6.6.1", "run_in": "AM05", "by_quantity": ["Debye temperature, longitudinal speed of sound, transverse speed of sound: AM05, from the elastic constants"], "in_general": "The elastic constants, from strained cells in the ground state's own method, give the speeds and the Debye temperature. Cahill's model gives the conductivity of a glass, and Slack's formula a rough one for the crystal, with no scattering calculated and the anharmonicity guessed from Poisson's ratio. In our test on 51 measured crystals, with r²SCAN's elastic constants, Slack's was typically off by a factor of 2.6, either way. The ground state's own program gives the stresses. Our own scripts fit the elastic constants to them, and apply the published formulas."}, "values": {"longitudinal_sound_speed_of_a_polycrystal_in_km/s": 8.69, "shear_sound_speed_of_a_polycrystal_in_km/s": 5.18, "Debye_mean_of_the_sound_speeds_in_km/s": 5.71, "highest_sound_speed_in_any_direction_in_km/s": 9.08, "lowest_sound_speed_in_any_direction_in_km/s": 4.53, "acoustic_impedance_of_a_polycrystal_in_MRayl": 20.2, "Debye_temperature_from_the_elastic_constants_in_K": 625, "least_lattice_thermal_conductivity_at_300_K_by_Cahill's_model_in_W/(m_K)": 1.13, "lattice_thermal_conductivity_at_300_K_by_Slack's_formula_in_W/(m_K)": 65.8}, "structure": {"origin_choice": 2, "cell": {"a": 5.439}, "sites": [["Si", "8a", 0.125, 0.125, 0.125]], "relaxed_in": "AM05", "starting_structure": "a measured one from the Crystallography Open Database"}, "notes_on_the_results": {"notes": ["Sound, from the elastic constants by VASP's AM05: in a polycrystal 8.69 km/s lengthwise and 5.18 in shear, from a bulk modulus of 92.5 GPa, a shear modulus of 62.1 GPa and a density of 2.32 g/cm³. Its acoustic impedance is 20.2 MRayl.", "The three waves' speeds in km/s are 8.20, 5.65 and 5.65 along a. Over all directions they range from 4.53 to 9.08.", "Debye temperature: 625 K, from a mean speed of 5.71 km/s, which is over the single crystal's directions and weights the slowest waves most.", "Cahill's model gives 1.13 W/(m K) at 300 K for the conductivity that its lattice would have as a glass, which is roughly the least that it could have.", "Slack's formula gives 66 W/(m K) at 300 K, for 2 atoms in the primitive cell and a Grüneisen parameter of 1.39, which is only guessed from Poisson's ratio, 0.23. No scattering of phonons was calculated."]}, "run_times": {"this_calculation": ["The learned potential PET-OMat, finite-difference Hessian to precondition DFT's relaxation, 2 runs (2 atoms): 10 to 13 s each on 4 vCPUs (AMD EPYC).", "VASP, AM05 relaxation in a fixed cell for the elastic constants, 2 runs (2 atoms, 11×11×11 k-mesh, 3 steps): 23 to 28 s each on 16 vCPUs (AMD EPYC).", "Together these used 15 vCPU-minutes."]}}